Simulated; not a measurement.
{"formula": "La3Y4Ag", "space_group": "P4/mmm", "property": "optical response and colour of a metal", "method": {"name": "r²SCAN", "program": "dft", "known_error": "In our tests on 21 metals, its reflectance near 633 nm missed the measured one by 4 percentage points in the median, but by 19 to 28 in copper, TiN and AuAl₂, and in an earlier test by 38 in VN."}, "notes": ["The spectrum is that of independent particles, without local fields or spin–orbit coupling. The free electrons' damping isn't calculated, but taken as 0.1 eV. The transitions between bands are smeared by 0.1 eV, and their lifetimes, which would smooth peaks and dips, are left out.", "A reflectance is a flat surface's at normal incidence, and the colour is that of its mirror reflection in daylight. They and ε are means over polarisations. The film is free-standing and has that mean ε, and the sunlight is AM1.5G. The sphere is far smaller than the wavelength, and a value for a range is a mean over photon energy.", "These are the figures of the magnetic order that is given, and can change much with that order. The plasma energy and colour can be far off if the moments are false. r²SCAN misplaces the f levels of La, so the transitions from or to them are unreliable.", "The lowest plasmon is taken as the first energy at which ε₁ rises through zero with an ε₂ under 2, or under 5 if that zero is sharp. The strongest peak of energy loss can lie far higher. Over 8 eV ε₁ often grazes zero, so the plasmon can be many eV wide, and another zero could have counted. Its energy hasn't been tested against measurement.", "The remaining notes are on the crystal's structure and ground state.", "r²SCAN can give a metal moments that are too large, or that the real one lacks, and can choose the wrong order."], "values": {"unscreened_plasma_energy_of_free_electrons_eV": 2.98, "least_unscreened_plasma_energy_over_polarisations_eV": 1.21, "polarisation_of_plasmon_and_onset": "across c", "lowest_plasmon_eV": 10.68, "interband_onset_eV": null, "reflectance_percent": {"450 nm": 58, "550 nm": 57, "633 nm": 60, "650 nm": 60}, "permittivity_at_633_nm": {"ε1": -5.0, "ε2": 20}, "interband_ε2": {"0.5 eV": 50, "0.75 eV": 38, "1 eV": 32, "1.25 eV": 33, "1.5 eV": 27, "2 eV": 19, "3 eV": 11, "5 eV": 3.8}, "plasmonic_quality_−ε1/ε2_at_633_nm": 0.25, "colour_CIELAB": {"L*": 80, "a*": 2, "b*": 0, "C*": 2}, "sunlight_absorbed_by_an_opaque_piece_percent": 40, "daylight_through_a_10_nm_film_percent": 25, "width_of_hyperbolic_range_eV": 0.0, "absorption_of_a_small_sphere_in_water_um2_per_um3": {"400 to 700 nm": 18, "700 to 1350 nm": 4.8}, "mean_interband_ε2_from_800_to_2500_nm": 35}, "structure": {"cell": {"a": 3.749, "c": 18.529}, "sites": [["La", "1a", 0, 0, 0], ["La", "2g", 0, 0, 0.2709], ["Y", "2h", 0.5, 0.5, 0.1357], ["Y", "2h", 0.5, 0.5, 0.4074], ["Ag", "1b", 0, 0, 0.5]], "relaxed_in": "r²SCAN", "starting_structure": "a calculated one from the Alexandria database"}, "ground_state": {"method": "r²SCAN", "program": "dft", "energy_above_hull_meV_per_atom": 19, "magnetic_order": "antiferromagnetic"}, "notes_on_the_results": {"notes": ["The free electrons' plasma energy is 2.98 eV (3.6 across c and 1.2 along c). The plasmon is given for light polarised across c, where the crystal conducts best. That polarisation's ε₁ first rises through zero at 1.01 eV, but with an ε₂ of 31 that is too damped to count as a plasmon. The lowest zero that is sharp, or has little loss, is the plasmon at 10.68 eV.", "For light polarised across c, the ε₂ of the transitions between bands is already over 1 at 0.3 eV, the lowest energy that is looked at, so no onset is given. A clear window, in which it stays under 1 just above the plasmon, is looked for only where the plasmon lies under 5 eV.", "The absorption of a small sphere of it in water has no strong, clear peak between 0.5 and 5 eV, but rises to 127 μm² per μm³ by 5 eV. The sphere's plasmon needs ε₁ near −3.5 and a small ε₂.", "From 1.17 eV to 1.90 eV, ε₁ is negative for one polarisation and positive for another, and that is the widest of several such stretches. But to count as hyperbolic it has to be larger in size than ε₂ in both, and no such range is 0.05 eV wide. Within that stretch it comes nearest at 1.56 eV, where ε is −8.4 + 26i across c and 7.0 + 26i along c."]}, "run_times": {"this_property": ["r²SCAN single point with independent-particle optics (8 atoms, 507 k-points, 178 bands, k·p interpolation between the k-points, spin-polarised): 2.4 min on 16 vCPUs (AMD EPYC)."]}}